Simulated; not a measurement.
{"formula": "LaRhIn", "space_group": "P-62m", "property": "plasma frequency and Fermi velocity", "method": {"name": "r²SCAN", "program": "The DFT code and BoltzTraP2 26.3.1", "known_error": "In our tests on 28 metals, its plasma frequencies missed the measured ones by 13% in the median and were mostly too high, most of all in the magnets Fe and FeSn, at 1.7 and 2.6 times the measured."}, "notes": ["BoltzTraP2 interpolated the bands from 1403 irreducible k-points. The sums over the Fermi surface are at 300 K, without spin–orbit coupling. The plasma frequency is Drude's, unscreened. All electrons are taken to have one mean free path λ, which isn't calculated. Correlations that make electrons heavier are left out.", "The remaining notes are on the crystal's structure and ground state.", "A real form can lie above another if it is made at high pressure or temperature. DFT can also misrank two forms, as r²SCAN puts rutile above anatase, and hcp Co above bcc."], "caution": "The crystal's structure or ground state is in some doubt; see the notes after the results.", "structure": {"cell": {"a": 7.655, "c": 4.123}, "sites": [["La", "3f", 0.4144, 0, 0], ["Rh", "1a", 0, 0, 0], ["Rh", "2d", "1/3", "2/3", 0.5], ["In", "3g", 0.7556, 0, 0.5]], "relaxed_in": "r²SCAN", "starting_structure": "a calculated one from the Materials Project"}, "values": {"plasma_frequency_eV": 3.19, "rms_fermi_velocity_1e5_m_per_s": 3.43, "resistivity_times_mean_free_path_1e-16_ohm_m2": 18.0, "lowest_plasma_frequency_eV": 2.77, "highest_plasma_frequency_eV": 3.88, "resistivity_times_mean_free_path_along_best_axis_1e-16_ohm_m2": 12.5, "resistivity_times_mean_free_path_along_worst_axis_1e-16_ohm_m2": 23.2}, "ground_state": {"method": "r²SCAN", "program": "dft", "energy_above_hull_meV_per_atom": 14, "magnetic_order": "none"}, "notes_on_the_results": {"notes": ["The plasma frequency is 2.77 eV in the ab plane and 3.88 along c, with a root mean square of 3.19.", "The resistivity times λ is 23.2 × 10⁻¹⁶ Ω m² in the ab plane and 12.5 along c, with a harmonic mean of 18.0.", "The remaining notes are on the crystal's structure and ground state.", "The crystal lies 14 meV per atom above another structure of this formula, one built by analogy with a form of LuRhIn, in space group Pnma."]}, "run_times": {"this_property": ["r²SCAN single point with band energies (9 atoms, 250 k-points, bands at 42 k-points): 25 s on 4 vCPUs (AMD EPYC).", "r²SCAN single point with band energies, 8 runs (9 atoms, 250 k-points): from 12 s (bands at 108 k-points) to 70 s (bands at 1,403 k-points) on 16 vCPUs (AMD EPYC), summing to 3.8 min.", "BoltzTraP2, band interpolation and Boltzmann transport, 5 runs (9 atoms, 7 bands): from 4 s (42 irreducible k-points) to 23 s (1,403 irreducible k-points) on 4 vCPUs (AMD EPYC), summing to 42 s.", "Together these used 66 vCPU-minutes."]}}